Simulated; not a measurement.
{"formula": "HfPt5Au2", "space_group": "I4/mmm", "property": "orbital make-up of the electronic states", "method": {"name": "r²SCAN, with Löwdin's projections of the states", "program": "our DFT code", "known_error": "In our tests on 61 crystals, our DFT code and VASP agreed within 0.05 eV on a centre and 1 point on a share nine times in ten, but another choice of orbitals often changes a share by 10 to 60% of itself, and typically moves a centre by 0.1 eV, or by 0.3 for an early metal's d and 0.7 for a metal's p."}, "notes": ["Our DFT code projects the states on free atoms' orbitals, made orthogonal by Löwdin's method, and our own script averages over energy, so counts and shares are approximate.", "A shell's centre is the mean energy of the middle 80% of its filled states, over all its element's atoms, and its marks are the means around their 10% and 90% points. Its count includes its share of the bonds, so a formally empty shell has one too.", "Energies are from the Fermi level, and states are counted down to −12 eV, or −17 for Hf 5d. A shell may have gaps between its marks, so its centre is a mean and needn't be a level. Weight in a distant band can pull a mark far out, and the centre too.", "Densities of states are of both spins, and are converged to about 5%, except beside narrow peaks and in dips. Those at the Fermi level are averaged over about 0.1 eV, so beside a steep edge they take in its tail.", "The rest of the states lies in shells that aren't named, such as most elements' outer s, or in no orbital, as between the atoms. Most metals' empty p shells aren't projected on, so their neighbours' counts and shares take in part of that weight.", "These states are calculated without spin–orbit coupling, which would split Au 5d, Hf 5d and Pt 5d."], "structure": {"cell": {"a": 4.056, "c": 15.85}, "sites": [["Hf", "2a", 0, 0, 0], ["Pt", "2b", 0, 0, 0.5], ["Pt", "8g", 0, 0.5, 0.1209], ["Au", "4e", 0, 0, 0.2534]], "relaxed_in": "r²SCAN", "starting_structure": "a calculated one from the Alexandria database"}, "values": {"filled_shells": {"Hf 5d": {"electrons_per_atom": 2.8, "centre_eV": -3.9, "lower_mark_eV": -6.4, "upper_mark_eV": -1.3}, "Pt 5d": {"electrons_per_atom": 9.0, "centre_eV": -3.31, "lower_mark_eV": -5.8, "upper_mark_eV": -1.0}, "Au 5d": {"electrons_per_atom": 9.7, "centre_eV": -4.31, "lower_mark_eV": -6.3, "upper_mark_eV": -1.8}}, "states_at_the_fermi_level_per_eV_per_atom": 0.58, "mean_states_per_eV_per_atom_in_ranges_from_the_fermi_level": {"−1.5 to 0 eV": 0.83, "−0.3 to 0 eV": 0.63, "0 to 0.3 eV": 0.51, "0 to 1.5 eV": 0.32}, "shares_at_the_fermi_level_percent": {"Pt 5d": 61, "Hf 5d": 8, "Au 5d": 8, "the rest": 23}, "states_at_the_fermi_level_per_eV_per_atom_of_its_element": {"Hf 5d": 0.37, "Pt 5d": 0.57, "Au 5d": 0.18}}, "ground_state": {"method": "r²SCAN", "program": "our DFT code", "energy_above_hull_meV_per_atom": 37, "magnetic_order": "none"}, "notes_on_the_results": {"notes": ["Within 1.5 eV of the Fermi level the density of states, per eV and atom and averaged over about 0.1 eV, is highest (1.20) at −1.15 eV. Within 1.5 eV of the Fermi level it is lowest (0.15) at +1.40 eV."]}, "run_times": {"this_property": ["Our DFT code, r²SCAN single point with density of states (8 atoms, 9×9×9 k-mesh, 17×17×17 k-mesh for the density of states): 28 s on 16 vCPUs (AMD EPYC)."]}}